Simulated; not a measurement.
{"step": "CH3C(O)CHC(CH2)O* + O* → CH2C(O)CHC(CH2)O* + OH*", "face": "Rh(111)", "about": "Part of a network of reactions for the thermal atomic layer deposition of Rh on itself. The slab was cut from the crystal at rev-vdW-DF2's lattice (a = 3.811 Å), and is 6.6 Å thick, with its lowest 50% of atoms held. In rev-vdW-DF2's tests of this slab with Cl, CO and an adatom, a finer k-mesh than the energies' moved an energy of adsorption by up to 0.01 eV (0.6%), a wider cell (where the site was the same) by 0.04 eV (2.1%), and more held layers by 0.06 eV (3.0%), where the percentages are of those energies' mean size. The clean slab has no moment in rev-vdW-DF2, but r²SCAN+rVV10 has a magnetic state that is 3 meV an atom lower, which isn't used.", "method": "Plane-wave PAW DFT in our DFT code. rev-vdW-DF2 made the structures and vibrations, from starts that learned potentials proposed, and r²SCAN+rVV10, optB88-vdW and RPBE are single points on those structures. optB88-vdW is close kin to rev-vdW-DF2, so their agreement shows little, and RPBE has no dispersion, so it binds large fragments too weakly. A star marks what is adsorbed. Each fragment is alone in its cell on a clean face, where a film that grows is crowded and rough. Energies are electronic, with no zero-point energy unless they say so. The slab is Rh64, with its lowest 32 atoms held, in a cell of 1.01 nm² by 25 Å, with a dipole correction. Its k-mesh is 2×2 shifted for structures and 3×3 shifted for energies, which are extrapolated from a Gaussian smearing of 0.2 eV. Each energy had a search for lower electronic states. rev-vdW-DF2's also tested for a magnet, and the other methods have spin only where it found one. Wavenumbers are with the slab held still, so by the reduced mass the stretch of a bond to one of its atoms is too low, by up to about half where that atom is much the lighter. Reactants and products are each at their lowest found, and apart, from runs that aren't among those timed here. Atoms count as bonded within 1.22 times the sum of their covalent radii plus 0.1 Å, and hollows of different stacking aren't told apart.", "search": "The learned potential PET-MAD began 18 scans and 40 guesses with the bonds half made, and refined the lowest, which it also tried at 24 other places. Another learned potential climbed from 32 copies of the lowest tops. DFT tried 3 of the lowest paths, and a lower one may exist. Moves between sites and conformers are taken to be faster than the step. One calculator jumped between all these structures, which is the likely cause of any warning on its trajectory's energy.", "known_errors": ["Against 15 barriers of small molecules on Ru, Rh, Ir and NiAl, derived from measurements (three are those of functionals that match molecular beams, one of them RPBE), the mean absolute error was 0.41 eV (46% of the mean size) in rev-vdW-DF2, 0.50 (55%) in r²SCAN+rVV10, 0.35 (39%) in optB88-vdW and 0.16 (18%) in RPBE. On average rev-vdW-DF2 put the 7 from the gas 0.56 eV (77%) too low, the 5 splittings on the surface 0.29 eV (31%) too low and the 3 recombinations 0.28 eV (22%) too high. In rev-vdW-DF2, 29 differences between them of over 0.2 eV (0.87 on average) were 58% off, and 86% had the right sign. So rev-vdW-DF2 missed our pass mark (0.2 eV and 25%, with differences under 50% off and 85% right in sign). RPBE met it. Trends between faces are barely tested. No measured case had a halogen, a precursor or a large ligand, or was on Mo or a silicide.", "A random 162 steps were searched again on PET-MAD alone, about three times as hard and from another seed. In rev-vdW-DF2 its top was over 0.1 eV lower (about 14% of a typical barrier) in 24, and that much higher in 11. Only 10 of the lower ones were converged saddles that lead to the products, and those were at most 0.5 eV lower.", "As a test of the program alone, VASP made r²SCAN+rVV10 single points on the same structures for 1099 steps of smaller fragments without spin. Its barriers differed from our DFT code's by a mean 0.004 eV (0.6% of their mean size), and by at most 0.03."], "outcome": "The top is a saddle that was converged on DFT's forces, with a negative curvature along its mode. DFT relaxations from its two sides gave the structures before and after it. Those could stop at 0.05 eV/Å, so either may be a shelf and no true minimum.", "top_above_the_reactants_eV": {"rev-vdW-DF2": 0.85, "r²SCAN+rVV10": 0.89, "optB88-vdW": 0.88, "RPBE": 0.98, "range": "0.13 eV, 14% of their mean size (0.04 eV without RPBE)"}, "reaction_energy_eV": {"rev-vdW-DF2": -0.11, "r²SCAN+rVV10": -0.23, "optB88-vdW": -0.04, "RPBE": 0.18, "range": "0.41 eV, 293% of their mean size (0.19 eV without RPBE)", "signs": "differ, but only by RPBE's"}, "rates": {"about": "By transition-state theory, at kT/h over the highest in free energy of the top and the two sides, with no tunnelling, diffusion or count of equivalent paths. Where two fragments meet, a constant is per site, and is to be multiplied by both coverages. The adsorbate's atoms vibrate harmonically on a rigid slab, with imaginary modes and those under 50 cm⁻¹ raised to that, which understates the entropy of what is loosely bound.", "°C": [200, 300, 400], "forward": {"rev-vdW-DF2_zero_point_change_to_the_top_eV": -0.1, "rev-vdW-DF2_prefactor_over_the_top_at_300_°C_per_s": "5.5e+11", "log10_rate_constant_per_s": {"rev-vdW-DF2": [3.8, 5.2, 6.1], "r²SCAN+rVV10": [3.3, 4.8, 5.8], "optB88-vdW": [3.4, 4.9, 5.9], "RPBE": [2.4, 4.0, 5.2], "range": [1.4, 1.2, 0.9], "range_without_RPBE": [0.5, 0.4, 0.3]}}, "backward": {"rev-vdW-DF2_zero_point_change_to_the_top_eV": -0.08, "rev-vdW-DF2_prefactor_over_the_top_at_300_°C_per_s": "3.8e+12", "log10_rate_constant_per_s": {"rev-vdW-DF2": [3.2, 4.8, 6.0], "r²SCAN+rVV10": [1.5, 3.4, 4.8], "optB88-vdW": [3.6, 5.2, 6.3], "RPBE": [4.9, 6.2, 7.2], "range": [3.4, 2.8, 2.4], "range_without_RPBE": [2.1, 1.8, 1.5]}}}, "in_rev-vdW-DF2": {"apart": {"CH3C(O)CHC(CH2)O*": "C to 1 Rh (×3); O to 1 Rh (×2)", "O*": "O to 3 Rh", "CH2C(O)CHC(CH2)O*": "C to 1 Rh (×3); O to 1 Rh (×2)", "OH*": "O to 3 Rh"}, "along_the_path": {"before": {"eV_against_the_top_on_the_structures_mesh": -0.87, "parting_C9–H11_Å": 1.11, "forming_H11–O14_Å": 2.33, "bonded": "C to 1 Rh (×3); O to 1 Rh (×2); O to 3 Rh"}, "top": {"eV_against_the_top_on_the_structures_mesh": 0.0, "parting_C9–H11_Å": 1.62, "forming_H11–O14_Å": 1.09, "bonded": "C to 1 Rh (×3); O to 1 Rh (×2); O to 3 Rh"}, "after": {"eV_against_the_top_on_the_structures_mesh": 0.0, "parting_C9–H11_Å": 1.77, "forming_H11–O14_Å": 1.04, "bonded": "C to 1 Rh (×3); O to 1 Rh (×2); O to 3 Rh"}}, "at_the_top": {"bonds_to_the_slab_Å": {"C1–Rh(s)": [2.13], "C4–Rh(s)": [2.49], "O5–Rh(s)": [2.05], "C6–Rh(s)": [2.13], "O13–Rh(s)": [2.07], "O14–Rh(s)": [2.09, 2.11, 2.14]}, "own_bonds_Å": {"C1–C4": 1.44, "C4–O5": 1.32, "C4–C6": 1.47, "C6–C8": 1.48, "C8–C9": 1.4, "C8–O13": 1.31}, "bader_charge_e": -1.33, "bader_charges_e": {"C1": -0.11, "C4": 0.63, "O5": -1.02, "C6": -0.1, "C8": 0.68, "C9": -0.16, "O13": -1.04, "O14": -0.96}, "work_function_eV": {"clean": 5.43, "with_it": 5.03}, "d_band_centre_of_the_bonded_atoms_when_clean_eV": -1.77, "largest_move_of_a_slab_atom_Å": 0.1, "wavenumbers_cm-1": "197i 85 114 123 222 249 276 287 312 336 389 401 439 460 507 602 615 640 667 678 743 823 890 905 938 952 986 992 1041 1183 1256 1275 1293 1353 1407 1430 1695 3008 3014 3040 3097 3135", "structure_Å": "C1 0.00 0.00 2.21; H2 -0.81 -0.66 2.54; H3 -0.02 1.01 2.62; C4 1.29 -0.65 2.12; O5 1.35 -1.97 2.08; C6 2.57 0.06 2.17; H7 3.36 -0.59 2.57; C8 2.68 1.47 2.61; C9 3.71 1.82 3.48; H10 3.78 2.85 3.82; H11 4.87 1.72 2.34; H12 4.15 1.04 4.11; O13 1.88 2.39 2.11; O14 5.46 1.65 1.43; Rh(s) 0.06 0.10 0.08; Rh(s) 1.47 -2.27 0.06; Rh(s) 2.81 0.07 0.05; Rh(s) 1.48 2.42 0.09; Rh(s) 6.89 2.44 0.04; Rh(s) 4.18 2.44 -0.02; Rh(s) 5.51 0.06 0.05"}}, "run_times": ["a search for a fragment's poses with the learned potential PET-MAD (77 atoms): 256 s on 16 vCPUs (AMD EPYC).", "a search for a step's saddles with the learned potential PET-MAD (78 atoms): 576 s on 16 vCPUs (AMD EPYC).", "rev-vdW-DF2 search for a saddle and its ends in our DFT code, with the learned potential PET-MAD choosing the steps (78 atoms): 1,699 s on 16 vCPUs (AMD EPYC).", "rev-vdW-DF2 relaxation of a slab in our DFT code (64 atoms): 27 s on 16 vCPUs (AMD EPYC).", "rev-vdW-DF2 single point on a slab in our DFT code, with a search for lower electronic states, 3 runs (64 to 78 atoms): 18 to 255 s each on 16 vCPUs (AMD EPYC).", "r²SCAN+rVV10 single point on a slab in our DFT code, with a search for lower electronic states, 2 runs (64 to 78 atoms): 101 to 159 s each on 16 vCPUs (AMD EPYC).", "optB88-vdW single point on a slab in our DFT code, with a search for lower electronic states, 2 runs (64 to 78 atoms): 40 to 73 s each on 16 vCPUs (AMD EPYC).", "RPBE single point on a slab in our DFT code, with a search for lower electronic states, 2 runs (64 to 78 atoms): 29 to 37 s each on 16 vCPUs (AMD EPYC).", "searches for saddles and their ends with a learned potential, and not DFT (78 atoms): 13 s on one shared H100.", "rev-vdW-DF2 force constants of an adsorbate by finite differences in our DFT code, 3 runs (78 atoms): 301 to 508 s each on 16 vCPUs (AMD EPYC)."]}